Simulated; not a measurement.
{"material": "Hf₃Si₂ on BeTe(110)", "family": "semiconductors under one contact", "design": {"semiconductor": "BeTe", "face": "(110)", "contact": "Hf3Si2"}, "name": "Hf₃Si₂ on BeTe(110)", "semiconductor": "BeTe", "semiconductor_face": "(110)", "contact": "Hf3Si2", "contact_structure": "U₃Si₂ type", "contact_space_group": "P4/mbm", "spin": "none, so any magnetic order is left out", "terminating_element": null, "segregated_element": null, "method": "Periodic cells of alternating semiconductor and contact, each with two interfaces and its own orientation of the contact, which takes the strain. The learned potential PET-MAD chose each cell's endings and arrangement. Our DFT code then relaxed all but the semiconductor's middle in r²SCAN (PAW, 480 eV). A barrier joins r²SCAN's Fermi level to the bulk's HSE06 band edges through the electrostatic potential in that middle, with spin–orbit coupling in the valence edge. It and the interface energy are means of the cell's two interfaces. The interface energy is against the bulk semiconductor and the strained contact, whose strain energy is the learned potential's, at the chemical potentials given, which are in the middle of any range that is left free, and against the pure element for any added atoms. That with no reservoir has each cell at the potentials that favour it least, of those that the two crystals allow. A relaxation has settled once its forces are under 0.12 eV/Å and the next step promises under 0.03 eV, or once they are under 0.35 eV/Å and two steps have gained under 0.03 eV.", "check_against_measurements": {"summary": "The calculated electron barriers were compared with 84 published values, for cleanly laid metals and a few silicides on 16 semiconductors, and their difference between two semiconductors under one contact was 0.42 eV off (root mean square), or 0.38 eV without two partly finished cases. Diamond, SiC, GaN and ZnO were then set aside, as their barriers had been 0.6 to 1.2 eV off in separate checks of changing the contact, and on the other eleven it was 0.30 eV off, against 0.58 eV for predicting none, with barriers that were 0.16 eV too low on average, and nearly 0.4 eV on ZnS, ZnTe and CdTe. The difference between two contacts on one III–V crystal was worse than predicting none, and so was that between two nitrides or other such compounds on Si or Ge. On Ge, counting a later comparison, six of the seven contacts that were calculated under 0.35 eV measure 0.49 to 0.60. The ordered alloys, InAs, GaSb, AlSb, AlP, BP, BAs, BeTe, CdSe, the polar faces of CdS, compound contacts on any of these but Si and Ge, hole barriers, interface energies and the effect of changing the face are unchecked.", "properties": {"electron barrier": {"bar": "missed, with an error in a change of 0.42 eV, against a bar of 0.40 and 1.50 for predicting no change, once two partly finished cases are counted", "least_change_taken_as_resolved": "0.45 eV"}}, "failed": {"a barrier's change between two contacts on one III–V crystal": "an error in a change of 0.22 eV, against a bar of 0.40 and 0.17 for predicting no change", "a barrier's change between two nitrides or other such compounds on Si or Ge": "an error in a change of 0.36 eV, against a bar of 0.40 and 0.26 for predicting no change"}}, "notes": ["with one cell, the barrier is that of the arrangement found, and another search could give a different one", "every interface is clean and at 0 K; the search lets the outer 3 to 4 Å of each crystal mix, which for a reactive metal can take up most or all of the contact, as that may be only 11 Å thick", "the search is short and can miss the lowest arrangement, and the barriers have no image lowering or band bending", "the k-mesh is shifted to leave out the zone's centre, so states at a band's very edge aren't sampled; a negative barrier means that the Fermi level lies in the band, and its size is rough", "VASP supplied the band edges' small steps from the k-mesh to the true extrema, and the spin–orbit shift"], "caution": "Some of these results are doubtful; see the notes after them.", "electron_barrier_eV": 1.66, "hole_barrier_eV": 0.74, "hse06_band_gap_eV": 2.41, "interface_energy_J_per_m2": 1.06, "interface_energy_with_no_reservoir_J_per_m2": 1.77, "values_are": "means over the cells", "cells_without_a_result": 0, "barrier_standard_error_eV": 0.14, "barrier_standard_error_is": "from the 0.14 eV by which such a contact's cells usually scatter", "chemical_potentials_against_the_elements_eV": {"Be": -0.47, "Te": -0.47, "Hf": -0.7, "Si": -1.05}, "cells": [{"contact_face": "(110)", "contact_strains_percent": [-1.0, -5.3], "area_angstrom2": 68.0, "formula": "Be38Hf40Si24Te45", "electron_barrier_eV": 1.66, "hole_barrier_eV": 0.74, "interface_energy_J_per_m2": 1.06, "rough_electron_barriers_at_the_semiconductors_upper_and_lower_faces_from_the_field_in_its_middle_eV": [1.56, 1.77], "k_mesh": [4, 4, 1], "largest_force_eV_per_angstrom": 0.09, "relaxation_settled": true, "thickest_mixed_layer_angstrom": 0.5, "contact_atoms": 64, "contact_atoms_over_3.6_angstrom_from_the_semiconductors": 46, "structure_from_the_learned_potential": {"lattice_angstrom": [[4.002, 5.66, 0.0], [-8.005, 5.66, 0.0], [-0.167, 1.22, 48.422]], "species": ["Hf", "Hf", "Hf", "Hf", "Si", "Si", "Si", "Si", "Si", "Si", "Hf", "Hf", "Hf", "Hf", "Hf", "Hf", "Te", "Te", "Te", "Te", "Te", "Te", "Te", "Be", "Be", "Be", "Te", "Te", "Te", "Be", "Be", "Be", "Be", "Be", "Be", "Te", "Te", "Te", "Te", "Te", "Te", "Be", "Be", "Be", "Te", "Te", "Te", "Be", "Be", "Be", "Te", "Te", "Te", "Be", "Be", "Be", "Te", "Te", "Te", "Be", "Be", "Be", "Te", "Te", "Te", "Be", "Be", "Be", "Te", "Te", "Te", "Be", "Be", "Be", "Te", "Te", "Te", "Be", "Be", "Be", "Te", "Te", "Te", "Be", "Be", "Be", "Be", "Be", "Be", "Te", "Te", "Te", "Te", "Te", "Te", "Te", "Te", "Be", "Hf", "Hf", "Hf", "Hf", "Be", "Hf", "Hf", "Si", "Si", "Si", "Si", "Si", "Si", "Hf", "Hf", "Hf", "Hf", "Si", "Si", "Hf", "Hf", "Hf", "Hf", "Hf", "Hf", "Hf", "Hf", "Si", "Si", "Si", "Si", "Si", "Si", "Hf", "Hf", "Hf", "Hf", "Si", "Si", "Hf", "Hf", "Hf", "Hf", "Hf", "Hf", "Hf", "Hf", "Si", "Si"], "cartesian_positions_angstrom": [[-1.198, 6.89, -20.274], [-4.013, 8.88, -20.242], [-3.243, 4.091, -20.216], [-5.991, 6.034, -20.198], [-0.626, 4.295, -20.08], [1.44, 7.216, -20.08], [1.367, 2.931, -20.036], [3.39, 5.792, -20.036], [-3.587, 6.498, -19.07], [-1.623, 9.276, -19.065], [1.323, 5.106, -18.437], [-0.58, 2.208, -18.249], [-1.703, 5.296, -17.64], [0.14, 7.895, -17.641], [-3.461, 10.502, -17.579], [-5.352, 7.821, -17.575], [-2.511, 7.816, -16.203], [2.2, 4.485, -15.914], [-2.017, 3.226, -15.781], [-6.906, 6.677, -15.6], [-4.004, 4.358, -12.166], [0.005, 4.351, -12.158], [-3.999, 10.011, -12.152], [-1.997, 8.899, -11.53], [2.003, 3.238, -11.533], [-2.004, 3.246, -11.534], [-1.998, 7.075, -10.002], [2.003, 7.08, -10.005], [-6.003, 7.078, -10.002], [-4.003, 5.65, -10.077], [0.004, 5.65, -10.075], [-4.002, 11.312, -10.07], [-2.0, 8.499, -7.992], [-2.0, 2.839, -7.992], [-6.004, 8.499, -7.991], [-4.0, 4.258, -8.017], [0.001, 4.259, -8.016], [-4.002, 9.917, -8.015], [-2.001, 7.075, -6.004], [-6.004, 7.075, -6.004], [-2.001, 1.415, -6.004], [-4.002, 5.66, -6.004], [-8.005, 5.66, -6.004], [0.0, 5.66, -6.004], [-4.002, 4.245, -4.002], [-4.002, 9.905, -4.002], [0.0, 4.245, -4.002], [-2.001, 8.49, -4.002], [-6.004, 8.49, -4.002], [-2.001, 2.83, -4.002], [-2.001, 7.075, -2.001], [-6.004, 7.075, -2.001], [-2.001, 1.415, -2.001], [-4.002, 5.66, -2.001], [-8.005, 5.66, -2.001], [0.0, 5.66, -2.001], [-4.002, 4.245, 0.0], [-4.002, 9.905, 0.0], [0.0, 4.245, 0.0], [-2.001, 8.49, 0.0], [-6.004, 8.49, 0.0], [-2.001, 2.83, 0.0], [-2.001, 7.075, 2.001], [-6.004, 7.075, 2.001], [-2.001, 1.415, 2.001], [-4.002, 5.66, 2.001], [-8.005, 5.66, 2.001], [0.0, 5.66, 2.001], [-4.002, 4.245, 4.002], [-4.002, 9.905, 4.002], [0.0, 4.245, 4.002], [-2.001, 8.49, 4.002], [-6.004, 8.49, 4.002], [-2.001, 2.83, 4.002], [-2.001, 7.075, 6.004], [-6.004, 7.075, 6.004], [-2.001, 1.415, 6.004], [-4.002, 5.66, 6.004], [-8.005, 5.66, 6.004], [0.0, 5.66, 6.004], [-4.002, 4.222, 8.003], [-4.003, 9.883, 8.003], [-0.001, 4.232, 8.007], [-6.008, 8.467, 8.051], [-2.0, 2.804, 8.056], [-2.004, 8.46, 8.064], [-3.999, 6.046, 9.516], [0.0, 6.054, 9.528], [0.004, 0.361, 9.553], [-5.999, 7.161, 10.134], [2.01, 7.162, 10.151], [-2.003, 7.158, 10.162], [-4.087, 10.03, 13.28], [-1.978, 4.299, 13.6], [0.414, 2.587, 13.67], [-4.542, 6.111, 13.816], [0.168, 7.02, 13.85], [2.188, 5.697, 14.082], [-5.588, 9.008, 15.55], [-7.605, 6.129, 15.564], [-3.907, 3.625, 15.612], [-1.987, 6.34, 15.614], [-4.808, 6.299, 16.084], [-0.782, 3.447, 16.301], [1.248, 6.26, 16.424], [-3.674, 7.852, 17.036], [-5.891, 4.709, 17.043], [-2.745, 2.758, 18.054], [-0.783, 5.532, 18.054], [1.193, 4.128, 18.062], [-0.761, 1.363, 18.067], [-3.417, 5.315, 18.193], [-6.136, 7.237, 18.198], [-1.344, 8.093, 18.243], [-4.209, 10.119, 18.267], [-3.77, 7.7, 19.456], [-5.783, 4.853, 19.458], [1.224, 6.276, 19.847], [-0.78, 3.449, 19.872], [2.201, 3.447, 20.684], [0.214, 0.637, 20.685], [-1.766, 6.258, 20.681], [-3.758, 3.44, 20.681], [-2.778, 9.107, 21.478], [-4.778, 6.278, 21.478], [0.23, 4.868, 21.954], [-1.78, 2.026, 21.954], [-4.765, 8.392, 23.209], [-6.767, 5.561, 23.209], [-2.79, 6.994, 23.209], [-4.791, 4.165, 23.209], [2.606, 5.301, 23.212], [0.602, 2.473, 23.213], [-0.154, 7.252, 23.214], [-2.151, 4.42, 23.21], [0.231, 4.867, 24.467], [-1.778, 2.027, 24.468], [-2.777, 9.107, 24.94], [-4.782, 6.279, 24.934], [-1.77, 6.249, 25.735], [-3.752, 3.446, 25.735], [2.203, 3.454, 25.744], [0.208, 0.633, 25.743], [1.224, 6.278, 26.571], [-0.763, 3.439, 26.545], [-3.788, 7.69, 26.962], [-5.78, 4.874, 26.964]]}, "structure_relaxed_in_r2scan": {"lattice_angstrom": [[4.002, 5.66, 0.0], [-8.005, 5.66, 0.0], [-0.166, 1.213, 48.466]], "species": ["Hf", "Hf", "Hf", "Hf", "Si", "Si", "Si", "Si", "Si", "Si", "Hf", "Hf", "Hf", "Hf", "Hf", "Hf", "Te", "Te", "Te", "Te", "Te", "Te", "Te", "Be", "Be", "Be", "Te", "Te", "Te", "Be", "Be", "Be", "Be", "Be", "Be", "Te", "Te", "Te", "Te", "Te", "Te", "Be", "Be", "Be", "Te", "Te", "Te", "Be", "Be", "Be", "Te", "Te", "Te", "Be", "Be", "Be", "Te", "Te", "Te", "Be", "Be", "Be", "Te", "Te", "Te", "Be", "Be", "Be", "Te", "Te", "Te", "Be", "Be", "Be", "Te", "Te", "Te", "Be", "Be", "Be", "Te", "Te", "Te", "Be", "Be", "Be", "Be", "Be", "Be", "Te", "Te", "Te", "Te", "Te", "Te", "Te", "Te", "Be", "Hf", "Hf", "Hf", "Hf", "Be", "Hf", "Hf", "Si", "Si", "Si", "Si", "Si", "Si", "Hf", "Hf", "Hf", "Hf", "Si", "Si", "Hf", "Hf", "Hf", "Hf", "Hf", "Hf", "Hf", "Hf", "Si", "Si", "Si", "Si", "Si", "Si", "Hf", "Hf", "Hf", "Hf", "Si", "Si", "Hf", "Hf", "Hf", "Hf", "Hf", "Hf", "Hf", "Hf", "Si", "Si"], "cartesian_positions_angstrom": [[-1.192, 6.889, -20.275], [-4.008, 8.88, -20.243], [-3.236, 4.089, -20.24], [-5.994, 6.04, -20.225], [-0.633, 4.308, -20.054], [1.427, 7.222, -20.054], [1.374, 2.935, -20.024], [3.392, 5.788, -20.025], [-3.589, 6.481, -19.078], [-1.607, 9.286, -19.079], [1.328, 5.108, -18.393], [-0.574, 2.208, -18.18], [-1.741, 5.282, -17.654], [0.135, 7.939, -17.656], [-3.433, 10.466, -17.589], [-5.304, 7.813, -17.586], [-2.509, 7.823, -16.149], [2.168, 4.516, -15.886], [-1.985, 3.196, -15.779], [-6.862, 6.655, -15.602], [-4.011, 4.354, -12.156], [-0.001, 4.351, -12.145], [-4.006, 10.0, -12.136], [-2.002, 8.875, -11.542], [1.995, 3.215, -11.536], [-2.009, 3.227, -11.542], [-2.002, 7.068, -9.996], [1.998, 7.075, -9.998], [-6.01, 7.065, -9.996], [-4.006, 5.654, -10.069], [-0.001, 5.656, -10.064], [-4.009, 11.312, -10.061], [-2.003, 8.496, -7.992], [-2.002, 2.837, -7.991], [-6.008, 8.494, -7.992], [-4.002, 4.26, -8.02], [0.0, 4.261, -8.018], [-4.005, 9.917, -8.015], [-2.001, 7.075, -6.004], [-6.004, 7.075, -6.004], [-2.001, 1.415, -6.004], [-4.002, 5.66, -6.004], [-8.005, 5.66, -6.004], [0.0, 5.66, -6.004], [-4.002, 4.245, -4.002], [-4.002, 9.905, -4.002], [0.0, 4.245, -4.002], [-2.001, 8.49, -4.002], [-6.004, 8.49, -4.002], [-2.001, 2.83, -4.002], [-2.001, 7.075, -2.001], [-6.004, 7.075, -2.001], [-2.001, 1.415, -2.001], [-4.002, 5.66, -2.001], [-8.005, 5.66, -2.001], [0.0, 5.66, -2.001], [-4.002, 4.245, 0.0], [-4.002, 9.905, 0.0], [0.0, 4.245, 0.0], [-2.001, 8.49, 0.0], [-6.004, 8.49, 0.0], [-2.001, 2.83, 0.0], [-2.001, 7.075, 2.001], [-6.004, 7.075, 2.001], [-2.001, 1.415, 2.001], [-4.002, 5.66, 2.001], [-8.005, 5.66, 2.001], [0.0, 5.66, 2.001], [-4.002, 4.245, 4.002], [-4.002, 9.905, 4.002], [0.0, 4.245, 4.002], [-2.001, 8.49, 4.002], [-6.004, 8.49, 4.002], [-2.001, 2.83, 4.002], [-2.001, 7.075, 6.004], [-6.004, 7.075, 6.004], [-2.001, 1.415, 6.004], [-4.002, 5.66, 6.004], [-8.005, 5.66, 6.004], [0.0, 5.66, 6.004], [-3.997, 4.217, 7.993], [-3.999, 9.876, 7.995], [0.003, 4.223, 7.994], [-6.002, 8.465, 8.044], [-1.995, 2.803, 8.044], [-2.0, 8.46, 8.054], [-3.992, 6.029, 9.525], [0.007, 6.036, 9.528], [0.007, 0.336, 9.566], [-5.996, 7.154, 10.118], [2.015, 7.16, 10.124], [-1.995, 7.157, 10.146], [-4.123, 10.062, 13.224], [-1.991, 4.302, 13.644], [0.438, 2.597, 13.666], [-4.552, 6.129, 13.796], [0.114, 7.056, 13.778], [2.099, 5.682, 14.078], [-5.559, 9.008, 15.544], [-7.608, 6.106, 15.542], [-3.93, 3.595, 15.636], [-1.967, 6.365, 15.64], [-4.813, 6.301, 16.078], [-0.784, 3.453, 16.233], [1.234, 6.27, 16.416], [-3.662, 7.869, 17.033], [-5.907, 4.692, 17.032], [-2.743, 2.76, 18.062], [-0.784, 5.529, 18.062], [1.199, 4.123, 18.056], [-0.756, 1.359, 18.054], [-3.414, 5.311, 18.18], [-6.144, 7.242, 18.18], [-1.34, 8.089, 18.248], [-4.213, 10.122, 18.269], [-3.784, 7.679, 19.45], [-5.768, 4.871, 19.449], [1.224, 6.277, 19.826], [-0.774, 3.445, 19.858], [2.198, 3.445, 20.697], [0.216, 0.642, 20.696], [-1.772, 6.254, 20.698], [-3.755, 3.451, 20.699], [-2.779, 9.108, 21.452], [-4.78, 6.278, 21.506], [0.231, 4.872, 21.955], [-1.785, 2.021, 21.955], [-4.77, 8.395, 23.221], [-6.773, 5.563, 23.221], [-2.785, 6.992, 23.219], [-4.788, 4.158, 23.219], [2.603, 5.302, 23.242], [0.598, 2.475, 23.217], [-0.149, 7.248, 23.237], [-2.15, 4.417, 23.214], [0.222, 4.852, 24.499], [-1.769, 2.037, 24.499], [-2.777, 9.106, 24.959], [-4.775, 6.274, 24.972], [-1.759, 6.273, 25.738], [-3.768, 3.431, 25.738], [2.213, 3.454, 25.753], [0.214, 0.626, 25.753], [1.224, 6.278, 26.628], [-0.764, 3.437, 26.626], [-3.776, 7.691, 26.989], [-5.779, 4.86, 26.989]]}}], "notes_on_the_results": {"notes": ["in cell 1 the two interfaces together are rich in the semiconductor's anions, as the search could choose among a face's endings and add atoms; a real contact with fewer to draw on could have another barrier", "the search could add or remove atoms at the chemical potentials given, as if from a reservoir, and the interface energy includes what that gained; had the two crystals been their only source, with pure elements left over, the same cells would give 1.77 J/m², or less if those elements reacted in turn"]}, "run_times": ["structure search with the learned potential PET-MAD (147 atoms): 1,131 s on 16 vCPUs (AMD EPYC).", "r²SCAN relaxation in our DFT code (147 atoms): 269 s on 16 vCPUs (Intel Xeon).", "r²SCAN single point in our DFT code (147 atoms): 1,468 s on 16 vCPUs (AMD EPYC)."]}